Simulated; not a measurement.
{"formula": "In4AsP3", "space_group": "P-43m", "property": "a dopant's or impurity's charge states, levels and formation energy", "of": {"defect": "interstitial C"}, "series": ["Guests between the atoms in In4AsP3 (P-43m)", "C between the atoms in different crystals"], "results": {"r²SCAN+rVV10": {"method": {"name": "r²SCAN+rVV10 supercell at one k-point, searched from several starting structures in PBEsol, corrected for its size, and set against HSE06's band edges, with the energies of the states that are stable or nearly so from a larger supercell of 96 atoms at four k-points", "program": "VASP 6.6.1 for the supercells and the alignment of the band edges, and our DFT code for the host's permittivities, gap in HSE06 and competing phases, with our own scripts for the search, the relaxations and the size correction", "known_error": "As it's run here, against 10 measured levels of interstitials (all in Si or Ge), this method was 0.08 eV off on average, or 7% of the gap (18% at worst), where guessing mid-gap is 27% off. Any that it didn't find in the gap (2) count as at its edge. That passed our mark. The tests of the method as it's run here weren't blind: the calculation, and our rules for which values count, were refined after results on those cases had been seen, though nothing was fitted to them. Formation energies were checked only for 8 interstitial 3d metals in Si, and were 0.43 eV (16%) from measured ones on average, and mostly too low.", "formation_energies": "They are VASP's, all raised by 0.05 eV, which is our DFT code's difference from it on single points at a charge of 0, each with its own elements. That is because VASP's PAW files here are lighter."}, "values": {"host_band_gap_in_HSE06_eV": 1.15, "stable_charges": [2, 1, 0], "transition_levels": [{"charges": "+2/+1", "above_valence_band_eV": 0.14, "below_conduction_band_eV": 1.0}, {"charges": "+1/0", "above_valence_band_eV": 0.54, "below_conduction_band_eV": 0.6}], "formation_energy_with_fermi_level_at_valence_band_top_eV": {"+4": 4.14, "+3": 4.04, "+2": 3.62, "+1": 3.77, "0": 4.31, "-1": 5.68}, "formation_energy_with_fermi_level_in_mid_gap_eV": 4.31, "growth_for_these_energies": {"favours_the_defect": "most", "chemical_potentials_from_elements_at_0_K_eV": {"C": 0.0}, "in_equilibrium_with": ["elemental C"]}, "unpaired_electrons": {"+2": 0, "+1": 1, "0": 2}}, "bader_charges": {"method": "Bader's partition of r²SCAN+rVV10's density in our DFT code, on VASP's structures and spins, in units of e. They are usually much smaller than formal charges.", "by_the_cell's_charge": {"+2": {"guest": -1.5, "nearest_neighbours": [{"element": "P", "count": 1, "mean_charge": 0.83, "in_the_perfect_crystal": -0.96}]}, "+1": {"guest": -1.59, "nearest_neighbours": [{"element": "P", "count": 1, "mean_charge": 0.6, "in_the_perfect_crystal": -0.96}]}, "0": {"guest": -1.57, "nearest_neighbours": [{"element": "P", "count": 1, "mean_charge": 0.32, "in_the_perfect_crystal": -0.96}]}}}, "second_code": {"method": "Our DFT code repeated the stable states in r²SCAN+rVV10 as single points on VASP's structures and spins, with its own PAW files and its own energies of the elements. It then searched each for a lower electronic state, with the spin free and the atoms held. The structures, the band edges, any change in a larger supercell and any hydrogen-like estimate are taken from the first calculation, so those aren't checked.", "levels_above_valence_band": {"(+2/+1)": {"VASP_eV": 0.14, "dft_eV": 0.17, "difference_as_percent_of_the_gap": 2.1}, "(+1/0)": {"VASP_eV": 0.54, "dft_eV": 0.56, "difference_as_percent_of_the_gap": 1.1}}, "formation_energy_from_the_elements_in_mid_gap": {"VASP_eV": 4.26, "dft_eV": 4.31, "difference_as_percent": 1.2}, "search_by_charge": {"+2": "It found no state more than 0.05 eV lower.", "+1": "It found no state more than 0.05 eV lower.", "0": "It found no state more than 0.05 eV lower."}}, "g0w0": {"method": "Our DFT code ran G₀W₀ from r²SCAN, without spin–orbit coupling, on the host's own cell, with a k-mesh of 3×3×3, and on the defect's closed shells, with the supercell's 48 sites and one k-point. A closed shell's quasiparticle gives the level with the atoms held, and our own code corrects that for the cell's size, taking its charge as a point. VASP's energy of the relaxation that follows is added where an electron leaves, and subtracted where one arrives. A level that takes several electrons at once is the mean of its steps. These levels weren't converged in the cell's size or checked against measurements, and a d or f level can depend strongly on the functional from which G₀W₀ starts.", "host's_gap_eV": 1.13, "levels": {"(+2/+1)": {"r²SCAN+rVV10's_level_as_percent_of_HSE06's_gap": 13, "G₀W₀'s_level_above_its_valence_band_eV": 0.37, "as_percent_of_its_gap": 33, "steps": [{"from_charge": 2, "to_charge": 1, "G₀W₀'s_level_with_the_atoms_held_eV": 1.22, "r²SCAN+rVV10's_relaxation_energy_eV": 0.85, "change_in_a_larger_supercell_eV": 0.01}]}}}}, "HSE06": {"method": {"name": "HSE06 supercell at one k-point, with the atoms relaxed from where r²SCAN+rVV10 left them after a search in PBEsol, and corrected for its size, with r²SCAN+rVV10's changes of energy in a larger supercell of 96 atoms at four k-points", "program": "Our DFT code, after the semilocal runs in VASP 6.6.1, with our own scripts for the search, the relaxations and the size correction", "known_error": "As it's run here, against 9 measured levels of interstitials (all in Si or Ge), this method was 0.13 eV off on average, or 12% of the gap (28% at worst), where guessing mid-gap is 26% off. Any that it didn't find in the gap (2) count as at its edge. That missed our pass mark, since it lacked over a fifth of the levels. It gave no value for 1 more. The tests of the method as it's run here weren't blind: the calculation, and our rules for which values count, were refined after results on those cases had been seen, though nothing was fitted to them."}, "values": {"host_band_gap_eV": 1.15, "stable_charges": [2, 1, 0], "transition_levels": [{"charges": "+2/+1", "above_valence_band_eV": 0.26, "below_conduction_band_eV": 0.88}, {"charges": "+1/0", "above_valence_band_eV": 0.54, "below_conduction_band_eV": 0.6}]}}, "DD-RSH-CAM": {"method": {"name": "DD-RSH-CAM supercell at one k-point, with the atoms relaxed from where r²SCAN+rVV10 left them after a search in PBEsol, and corrected for its size, with r²SCAN+rVV10's changes of energy in a larger supercell of 96 atoms at four k-points", "program": "Our DFT code, after the semilocal runs in VASP 6.6.1, with our own scripts for the search, the relaxations and the size correction", "known_error": "As it's run here, against 9 measured levels of interstitials (all in Si or Ge), this method was 0.23 eV off on average, or 20% of the gap (54% at worst), and mostly too high, where guessing mid-gap is 26% off. Any that it didn't find in the gap (2) count as at its edge. That missed our pass mark, since it lacked over a fifth of the levels. It gave no value for 1 more. The tests of the method as it's run here weren't blind: the calculation, and our rules for which values count, were refined after results on those cases had been seen, though nothing was fitted to them."}, "values": {"host_band_gap_eV": 1.18, "stable_charges": [2, 1, 0], "transition_levels": [{"charges": "+2/+1", "above_valence_band_eV": 0.29, "below_conduction_band_eV": 0.88}, {"charges": "+1/0", "above_valence_band_eV": 0.6, "below_conduction_band_eV": 0.58}]}}}, "formation_energy_from_the_elements_in_mid_gap": {"about": "The guest comes from its element at 0 K, and any atom that it replaces returns to its own, so no compound limits their chemical potentials. The Fermi level is in the middle of HSE06's gap, and each method has its own lowest charge there. The elements have r²SCAN's structures and magnetic orders in each method, but for weak moments and moves worth under 0.05 eV, and any change that r²SCAN found in a larger supercell is added in each. Unless it's noted otherwise, the r²SCAN and rev-vdW-DF2 values are VASP's, shifted by our DFT code's difference from it on single points in r²SCAN. The HSE06 value comes from the same code and supercells as its levels, with no dispersion forces. The rev-vdW-DF2 value comes from single points in VASP on r²SCAN's structures and spins, at each charge within 0.5 eV of the lowest in r²SCAN. HSE06's and rev-vdW-DF2's formation energies haven't been checked against measurements. The charge in mid-gap is 0 in r²SCAN+rVV10, 0 in HSE06, +1 in rev-vdW-DF2.", "r²SCAN+rVV10": {"program": "VASP, shifted towards our DFT code", "charge": 0, "energy_eV": 4.31}, "HSE06": {"program": "our DFT code", "charge": 0, "energy_eV": 4.55, "by_charge_with_fermi_level_at_valence_band_top_eV": {"+2": 3.74, "+1": 4.0, "0": 4.55}}, "rev-vdW-DF2": {"program": "VASP, shifted towards our DFT code", "charge": 1, "energy_eV": 4.34}, "agreement": {"on_the_sign": "they agree", "spread_eV": 0.24, "spread_as_percent_of_the_mean_size": 5}}, "explaining_quantities": {"about": "These are for the first supercell, and the charges that came out stable, except those whose energy is only an estimate. Each functional relaxes from the last one's structure, and stops once it's predicted to gain under 8 meV more (16 in r²SCAN, after its first step), so distances may be a few hundredths of an Å off its own minimum, or still the last one's. One k-point can split bonds that should be equal, by as much as 6% for a soft centre in a narrow gap, and so a splitting of that size doesn't show a real distortion. A guest's move off its site may be false too. Orbitals are Kohn–Sham ones at the supercell's one k-point, which misses the band edges, and count from that functional's own valence-band top with no correction for the cell's charge, so they aren't transition levels. The nearest atoms needn't all be bonded.", "host_band_edges_on_r²SCAN+rVV10's_structure_with_the_mean_potentials_aligned": {"r²SCAN+rVV10": {"valence_band_top_eV": 0.0, "conduction_band_bottom_eV": 0.81}, "HSE06": {"valence_band_top_eV": -0.21, "conduction_band_bottom_eV": 0.93}}, "host_static_permittivity_in_r²SCAN_principal_values": [13.2, 13.2, 13.2], "r²SCAN+rVV10": {"moments_and_shares": "within VASP's atomic spheres", "by_charge": {"+2": {"nearest_atoms_Å": {"P": [1.59], "In": [2.21, 3.06, 3.21]}, "largest_move_of_a_host_atom_Å": 1.1, "the_cell's_moment_μB": 0, "highest_filled_orbital": {"eV": -0.69, "percent_on_the_guest": 0}, "lowest_empty_orbital": {"eV": 1.04, "percent_on_the_guest": 40}}, "+1": {"nearest_atoms_Å": {"P": [1.65], "In": [2.23, 2.23, 3.59]}, "largest_move_of_a_host_atom_Å": 0.8, "the_cell's_moment_μB": 1, "moment_on_the_guest_μB": 0.28, "highest_filled_orbital": {"eV": -0.04, "percent_on_the_guest": 27}, "lowest_empty_orbital": {"eV": 0.66, "percent_on_the_guest": 22}}, "0": {"nearest_atoms_Å": {"P": [1.69], "In": [2.16, 2.21, 3.44]}, "largest_move_of_a_host_atom_Å": 0.86, "the_cell's_moment_μB": 2, "moment_on_the_guest_μB": 0.45, "highest_filled_orbital": {"eV": 0.34, "percent_on_the_guest": 22}, "lowest_empty_orbital": {"eV": 1.29, "percent_on_the_guest": 10}}}}, "HSE06": {"moments_and_shares": "Hirshfeld's and Voronoi's, in our DFT code", "by_charge": {"+2": {"nearest_atoms_Å": {"P": [1.59], "In": [2.21, 3.07, 3.21]}, "largest_move_of_a_host_atom_Å": 1.12, "the_cell's_moment_μB": 0, "highest_filled_orbital": {"eV": -0.73, "percent_on_the_guest": 0}, "lowest_empty_orbital": {"eV": 1.56, "percent_on_the_guest": 34}}, "+1": {"nearest_atoms_Å": {"P": [1.64], "In": [2.23, 2.24, 3.59]}, "largest_move_of_a_host_atom_Å": 0.78, "the_cell's_moment_μB": 1, "moment_on_the_guest_μB": 0.42, "highest_filled_orbital": {"eV": -0.09, "percent_on_the_guest": 26}, "lowest_empty_orbital": {"eV": 1.14, "percent_on_the_guest": 21}}, "0": {"nearest_atoms_Å": {"P": [1.69], "In": [2.15, 2.21, 3.45]}, "largest_move_of_a_host_atom_Å": 0.85, "the_cell's_moment_μB": 2, "moment_on_the_guest_μB": 0.67, "highest_filled_orbital": {"eV": 0.29, "percent_on_the_guest": 20}, "lowest_empty_orbital": {"eV": 1.74, "percent_on_the_guest": 11}}}}, "DD-RSH-CAM": {"moments_and_shares": "Hirshfeld's and Voronoi's, in our DFT code", "by_charge": {"+2": {"nearest_atoms_Å": {"P": [1.59], "In": [2.21, 3.06, 3.2]}, "largest_move_of_a_host_atom_Å": 1.13, "the_cell's_moment_μB": 0, "highest_filled_orbital": {"eV": -0.72, "percent_on_the_guest": 0}, "lowest_empty_orbital": {"eV": 1.63, "percent_on_the_guest": 33}}, "+1": {"nearest_atoms_Å": {"P": [1.64], "In": [2.23, 2.24, 3.59]}, "largest_move_of_a_host_atom_Å": 0.78, "the_cell's_moment_μB": 1, "moment_on_the_guest_μB": 0.45, "highest_filled_orbital": {"eV": -0.08, "percent_on_the_guest": 26}, "lowest_empty_orbital": {"eV": 1.21, "percent_on_the_guest": 20}}, "0": {"nearest_atoms_Å": {"P": [1.69], "In": [2.15, 2.21, 3.45]}, "largest_move_of_a_host_atom_Å": 0.85, "the_cell's_moment_μB": 2, "moment_on_the_guest_μB": 0.69, "highest_filled_orbital": {"eV": 0.31, "percent_on_the_guest": 18}, "lowest_empty_orbital": {"eV": 1.8, "percent_on_the_guest": 11}}}}}, "structure": {"host": {"relaxed_in": "r²SCAN+rVV10", "relaxed_by": "our DFT code", "cell": {"a": 5.934}, "sites": [["In", "4e", 0.2539, 0.2539, 0.2539], ["As", "1a", 0, 0, 0], ["P", "3c", 0, 0.5, 0.5]], "starting_structure": "an ordered model of a disordered alloy, made by putting other elements into a structure from the Materials Project or the Crystallography Open Database and relaxing it with the learned potential PET-OMat"}, "defect_in_r²SCAN+rVV10": {"supercell_vectors_Å": [[-5.934, -5.934, 5.934], [-5.934, 5.934, 5.934], [-5.934, 0.0, -11.868]], "the_16_nearest_atoms_from_the_guest_by_charge_Å": {"+2": [["P", -1.0, 0.94, 0.82], ["In", 1.24, -1.27, -1.32], ["In", 1.46, 1.94, 1.86], ["In", -2.14, -1.46, 1.88], ["In", -2.19, 2.02, -1.57], ["P", 2.65, -2.72, 0.19], ["P", 2.62, 0.28, -2.78], ["As", -0.39, -2.68, -2.76], ["P", 2.66, 0.22, 3.19], ["As", -0.31, -2.71, 3.17], ["P", 2.66, 3.28, 0.13], ["As", -0.33, 3.27, -2.81], ["P", -3.4, -2.72, 0.14], ["P", -3.4, 0.24, -2.82], ["As", -0.36, 3.26, 3.17], ["In", 4.1, -1.21, 1.64]], "+1": [["P", -1.65, 0.0, 0.01], ["In", 0.92, 1.5, 1.37], ["In", 0.9, -1.51, -1.38], ["In", -2.65, -1.78, 1.64], ["In", -2.7, 1.8, -1.57], ["P", 2.18, 0.02, -2.95], ["P", 2.2, 0.0, 2.96], ["P", 2.25, 3.07, -0.08], ["P", 2.27, -3.07, 0.0], ["As", -0.84, -2.88, -2.82], ["As", -0.76, 2.9, 2.85], ["In", 3.64, -1.48, 1.46], ["As", -0.75, -2.95, 2.93], ["In", 3.68, 1.49, -1.48], ["As", -0.85, 2.99, -2.92], ["In", 0.54, 1.33, -4.4]], "0": [["P", 0.41, -0.25, 1.63], ["In", -1.36, 1.45, -0.83], ["In", 1.46, -1.38, -0.91], ["In", -1.49, -1.54, 2.68], ["In", 1.68, 1.65, 2.72], ["P", -2.95, 0.04, -2.2], ["P", 0.1, 3.05, -2.16], ["P", 0.05, -3.02, -2.21], ["P", 3.12, 0.06, -2.15], ["In", -1.4, -1.44, -3.58], ["As", -2.83, -2.85, 0.86], ["As", 2.9, -2.79, 0.87], ["As", -2.8, 2.91, 0.83], ["In", 1.62, 1.56, -3.57], ["As", 3.0, 2.98, 0.92], ["In", -4.38, -1.39, -0.67]]}}}, "notes": {"on all the methods": ["Charges from +4 to −2 were calculated, in a supercell of 48 atoms whose images lie 10.3 Å apart. There, at one mean-value k-point, away from Γ, VASP relaxed 164 defect structures with PBEsol, and then, with r²SCAN+rVV10, the best at each charge that the defect held. A relaxation stops, often at its first step in the second functional, once it is predicted to gain under 4 meV more in the first or 8 meV in the second (16 after its first step), and that gain is counted. One that runs out of steps may have up to 50 meV left. The size correction (after Kumagai and Oba) uses a static permittivity of 13.2. Of the structures in PBEsol, 72 began from random places, at charges of +4, +3, +2, +1, 0 and −1, and 15 of these came to no usable end. Where PBEsol left other forms near the best there, the lowest few were relaxed in r²SCAN+rVV10 too. Last, eleven in PBEsol began from the best structure of a nearby charge. That stage, with its finds carried to nearby charges, lowered the first supercell's own state by 0.09 eV at +2, 0.57 eV at 0 and 0.34 eV at −1. Since the first supercell's size can decide between close structures, three more of them, at a charge of +1, were relaxed in r²SCAN+rVV10 in a larger one too. So was one that came of relaxing a winner's structure at a nearby charge in the first supercell, at a charge of +2. For the charge +1 such a structure lies 0.13 eV (11% of HSE06's gap) below the earlier choice there, and 0.09 eV below it in the first supercell. It takes that one's place in both cells. A structure that was replaced didn't go on to the hybrids, in which it could be the lower.", "That near the valence-band top, and at so high a charge, (+2/+1) may not lie in the gap at all, given the error of the correction for the cell's size.", "Only its likeliest places and some random ones were calculated, so a lower one may have been missed.", "A guest that takes a host atom's site, and leaves that atom between the others, can count as this defect too, but the search often misses such forms. The values aren't compared with those of the two as separate defects, which may cost less.", "Only the nearest neighbours are listed, so longer bonds may be left out.", "Every value leaves out spin–orbit coupling, which in r²SCAN+rVV10 narrows the host's gap by 0.05 eV (6%).", "The host was relaxed with its symmetry kept. On a coarser k-mesh that both codes took, VASP's gap with the supercell's PAW files differs from our DFT code's in HSE06 by −0.004 eV (−0.3%), and in DD-RSH-CAM by −0.033 eV (−2.8%).", "DD-RSH-CAM's share of exact exchange comes from the electronic permittivity in r²SCAN, and wasn't made self-consistent. Fitted to the screening in the random-phase approximation on r²SCAN's bands, its inverse range is 1.20 Å⁻¹.", "The search can still miss a lower structure. In 91 settled defects of a random sample, twelve further random starting structures at each charge that they held lowered the least energy at some Fermi level by over 0.1 eV in 11, in r²SCAN's first supercell. The median of those falls was 0.4 eV (17% of the gap), and the largest 1.9 eV. Counting unstable charges too, 27 of 424 states fell by over 0.1 eV. This record's values include no such further random structures.", "At a charge of +2 and −1, the stage with random starts replaced the search's earlier state, for a gain of under 0.5 eV. That earlier state didn't go on to any larger supercell or hybrid, where it could be the lower. ", "To scale any error here, 0.1 eV is 8.7% of this crystal's gap in HSE06. The tests and other runs of ours that the methods' notes cite mostly used earlier builds of the programs."], "on r²SCAN+rVV10": ["Aligned by the mean electrostatic potential, HSE06's valence-band top lies 0.21 eV below r²SCAN+rVV10's, and its conduction-band bottom 0.12 eV above r²SCAN+rVV10's, whose gap is 0.81 eV with the supercell's settings. Unless it is said below, a deep level stays put while those edges move, so its depth changes by that edge's shift.", "With r²SCAN+rVV10, VASP also relaxed the states that are stable or nearly so in a larger supercell, of 96 atoms whose images lie 14.5 Å apart, and corrected them likewise. That changed their energies by −0.04 eV at +2, −0.03 eV at +1, −0.06 eV at 0 and −0.07 eV at −1. In that cell they and the perfect crystal were last relaxed with four k-points in place of one, which by itself changed their energies by up to 0.06 eV. The results include those changes, while the structures and the relaxation that follows a capture are the first cell's. Any other charge takes the change of the nearest one that was repeated, or of that one's earlier structure where the larger cell chose another. Counting from the valence-band top, and with the structures that the larger cell chose, the first cell alone gave (+2/+1) at 0.14 eV; (+1/0) at 0.57 eV.", "No negative state was found to be stable in the gap (though the crossing (0/−1) lies only 0.23 eV inside the conduction band).", "At a charge of +2, it has 1 P at 1.59 Å, and one P atom has moved 1.1 Å away from it. At a charge of +1, with one unpaired electron and 48% of the atoms' spin on one C, it has 1 P at 1.65 Å, and one P atom has moved 0.8 Å away from it. At a charge of 0, with two unpaired electrons and 64% of the atoms' spin on one C and one P, it has 1 P at 1.69 Å, and one P atom has moved 0.9 Å away from it.", "At a charge of +4 it or the atoms near it can rearrange, but the best such structure that was found misses being stable by 0.52 eV where it comes nearest: it has 3 P at 1.80 Å.", "At a charge of +1 the defect can capture an electron from the conduction-band bottom, which frees 0.60 eV. The atoms then move, by 4.7 amu^½ Å in mass-weighted distance, and give 0.34 eV to phonons, so the emission peaks at 0.26 eV. Of that relaxation, 0.04 eV is the correction for the cell's size, mostly for the ions' polarisation beyond it. The motion and its forces are only those within the cell. By the forces that set off that motion, the phonons' mean energy is 55 meV. That makes the band 0.32 eV wide at half its height in the cold, and 0.36 eV at 300 K. The two states' parabolas cross 0.05 eV up, which is the classical barrier to capture without light. Any error in HSE06's gap passes into these energies. Stiff modes rule the phonons' mean energy, and far softer ones the atoms' motion, so that Huang–Rhys factor can't be trusted. By these energies so much of what the capture frees goes to phonons that it would hardly give light, so its peak and width are only for information. In our tests of an earlier version of this method in GaN, emission peaks were 0.15 to 0.9 eV too low, or 4 to 26% of its gap.", "With the Fermi level at the valence-band top, the formation energy is 8.11 eV at a charge of −2. By these runs that charge is never stable, and in a larger cell the defect may not keep it.", "At a charge of +3, where it isn't stable, the last carriers may be the band's own, which only so small a cell holds near the defect. The size correction reaches 1.7 eV in the first supercell, so the energy at a charge of +4 is less sure. The level (+2/+1) lies inside r²SCAN's own valence band, and would leave the gap if it moved with that edge to HSE06's.", "The chemical potentials rest on energies at 0 K in r²SCAN+rVV10, by our DFT code, of the elements, the host and any competing phases, each relaxed within its symmetry and searched for lower magnetic states in small cells. Those phases were picked from lists of known and predicted crystals by earlier calculations and learned potentials' estimates, so one may have been missed. Unmeasured cells that seem to be only the host with a little of the guest weren't counted."], "on HSE06": ["Our DFT code then relaxed the perfect cell and nine of the defect's structures in HSE06, on the same lattice but without dispersion forces. The perfect cell's atoms hardly moved. The valence-band top and the gap of 1.15 eV are HSE06's by our DFT code for the crystal's own cell, whose atoms were relaxed likewise, but on a k-mesh and with its symmetry kept. That hardly changed the gap.", "At each structure's end our DFT code searched for a lower electronic state, with the net spin free. The atoms were held in that search, so it can miss a state that is lower only once they have moved. For the states that count it found none more than 0.03 eV lower.", "With r²SCAN+rVV10, VASP also relaxed the states that are stable or nearly so in a larger supercell, of 96 atoms whose images lie 14.5 Å apart, and corrected them likewise. That changed their energies by −0.04 eV at +2, −0.03 eV at +1, −0.06 eV at 0 and −0.07 eV at −1. In that cell they and the perfect crystal were last relaxed with four k-points in place of one, which by itself changed their energies by up to 0.06 eV. HSE06 wasn't run in that cell, and its energies at those charges are given the same changes. Any other charge takes the change of the nearest one that was repeated, or of that one's earlier structure where the larger cell chose another.", "As the Fermi level rises through the gap, the defect's charge goes from +2 to +1, then 0. (+2/+1) lies 0.26 eV above the valence-band top and 0.88 eV below the conduction-band bottom. (+1/0) lies 0.54 eV above the valence-band top and 0.60 eV below the conduction-band bottom. No negative state was found to be stable in the gap (though the crossing (0/−1) lies only 0.24 eV inside the conduction band).", "Counting from the valence-band top, the study from r²SCAN+rVV10's energies, in the same gap, has (+2/+1) at 0.14 eV; (+1/0) at 0.54 eV.", "At a charge of +2, it has 1 P at 1.59 Å, and one P atom has moved 1.1 Å away from it. At a charge of +1, with one unpaired electron and 64% of the atoms' spin on one C and one P, it has 1 P at 1.64 Å, and one P atom has moved 0.8 Å away from it. At a charge of 0, with two unpaired electrons and 62% of the atoms' spin on one C and one P, it has 1 P at 1.69 Å, and one P atom has moved 0.8 Å away from it.", "At a charge of +4 it can rearrange, but the best such structure that was found misses being stable by 0.31 eV where it comes nearest: it has 3 P at 1.80 Å.", "The defect's own relaxation in HSE06 gained 0.03 eV at +4, 0.03 eV at +3, 0.01 eV at +2, 0.01 eV at +1, 0.02 eV at 0, 0.02 eV at −1 and 0.03 eV at −2.", "At a charge of +1 the defect can capture an electron from the conduction-band bottom, which frees 0.60 eV. The atoms then move, by 4.4 amu^½ Å in mass-weighted distance, and give 0.36 eV to phonons, so the emission peaks at 0.24 eV. Of that relaxation, 0.04 eV is the correction for the cell's size, mostly for the ions' polarisation beyond it. The motion and its forces are only those within the cell. By the forces that set off that motion, the phonons' mean energy is 57 meV. That makes the band 0.34 eV wide at half its height in the cold, and 0.38 eV at 300 K. The two states' parabolas cross 0.04 eV up, which is the classical barrier to capture without light. Any error in HSE06's gap passes into these energies. Stiff modes rule the phonons' mean energy, and far softer ones the atoms' motion, so that Huang–Rhys factor can't be trusted. By these energies so much of what the capture frees goes to phonons that it would hardly give light, so its peak and width are only for information. This hybrid's light, as it's calculated here, wasn't checked against measurement.", "The search can miss holes that are trapped on separate anions, and the hybrid was given a further start for them only where its notes say so, on one choice of atoms. So a state with several holes may lie lower than any here, by some tenths of an eV or more, which would move or add levels on the valence band's side."], "on DD-RSH-CAM": ["Our DFT code then relaxed the perfect cell and nine of the defect's structures in DD-RSH-CAM, on the same lattice but without dispersion forces. The perfect cell's atoms hardly moved. The valence-band top and the gap of 1.18 eV are DD-RSH-CAM's by our DFT code for the crystal's own cell, whose atoms were relaxed likewise, but on a k-mesh and with its symmetry kept. That hardly changed the gap. DD-RSH-CAM's share of exact exchange falls from 100% at short range to 10% at long range, which is the inverse of the crystal's electronic permittivity, and is half way between at 0.4 Å.", "At each structure's end our DFT code searched for a lower electronic state, with the net spin free. The atoms were held in that search, so it can miss a state that is lower only once they have moved. For the states that count it found none more than 0.03 eV lower.", "With r²SCAN+rVV10, VASP also relaxed the states that are stable or nearly so in a larger supercell, of 96 atoms whose images lie 14.5 Å apart, and corrected them likewise. That changed their energies by −0.04 eV at +2, −0.03 eV at +1, −0.06 eV at 0 and −0.07 eV at −1. In that cell they and the perfect crystal were last relaxed with four k-points in place of one, which by itself changed their energies by up to 0.06 eV. DD-RSH-CAM wasn't run in that cell, and its energies at those charges are given the same changes. Any other charge takes the change of the nearest one that was repeated, or of that one's earlier structure where the larger cell chose another.", "As the Fermi level rises through the gap, the defect's charge goes from +2 to +1, then 0. (+2/+1) lies 0.29 eV above the valence-band top and 0.88 eV below the conduction-band bottom. (+1/0) lies 0.60 eV above the valence-band top and 0.58 eV below the conduction-band bottom. No negative state was found to be stable in the gap (though the crossing (0/−1) lies only 0.25 eV inside the conduction band).", "Counting from the valence-band top, the study from r²SCAN+rVV10's energies, in HSE06's gap of 1.1 eV, has (+2/+1) at 0.14 eV; (+1/0) at 0.54 eV. That puts (+2/+1) 1.00 eV and (+1/0) 0.60 eV below HSE06's conduction-band bottom.", "At a charge of +2, it has 1 P at 1.59 Å, and one P atom has moved 1.1 Å away from it. At a charge of +1, with one unpaired electron and 64% of the atoms' spin on one C and one P, it has 1 P at 1.64 Å, and one P atom has moved 0.8 Å away from it. At a charge of 0, with two unpaired electrons and 63% of the atoms' spin on one C and one P, it has 1 P at 1.69 Å, and one P atom has moved 0.8 Å away from it.", "At a charge of +4 it can rearrange, but the best such structure that was found misses being stable by 0.26 eV where it comes nearest: it has 3 P at 1.80 Å.", "The defect's own relaxation in DD-RSH-CAM gained 0.01 eV at +4, 0.01 eV at +3, 0.01 eV at +2, 0.01 eV at +1, 0.01 eV at 0, 0.01 eV at −1 and 0.02 eV at −2.", "At a charge of 0 the defect can capture a hole from the valence-band top, which frees 0.60 eV. The atoms then move, by 4.7 amu^½ Å in mass-weighted distance, and give 0.31 eV to phonons, so the emission peaks at 0.28 eV. Of that relaxation, 0.05 eV is the correction for the cell's size, mostly for the ions' polarisation beyond it. The motion and its forces are only those within the cell. By the forces that set off that motion, the phonons' mean energy is 60 meV. That makes the band 0.32 eV wide at half its height in the cold, and 0.35 eV at 300 K. The two states' parabolas cross 0.06 eV up, which is the classical barrier to capture without light. Any error in DD-RSH-CAM's gap passes into these energies. Stiff modes rule the phonons' mean energy, and far softer ones the atoms' motion, so that Huang–Rhys factor can't be trusted. By these energies so much of what the capture frees goes to phonons that it would hardly give light, so its peak and width are only for information. This hybrid's light, as it's calculated here, wasn't checked against measurement.", "The search can miss holes that are trapped on separate anions, and the hybrid was given a further start for them only where its notes say so, on one choice of atoms. So a state with several holes may lie lower than any here, by some tenths of an eV or more, which would move or add levels on the valence band's side."]}, "run_times": ["HSE06 single point, with a search for lower states, in our DFT code, 2 runs (48 to 49 atoms): 345 to 453 s each on 8 vCPUs (Intel Xeon).", "HSE06 relaxation, with a search for lower states, in our DFT code, 11 runs (48 to 49 atoms): 292 to 3,805 s each on 8 vCPUs (Intel Xeon).", "HSE06 band edges of the host in our DFT code, 2 runs (8 atoms): 13 to 15 s each on 16 vCPUs (Intel Xeon).", "HSE06 relaxation of the host's own cell in our DFT code (8 atoms): 31 s on 8 vCPUs (Intel Xeon).", "DD-RSH-CAM single point, with a search for lower states, in our DFT code, 2 runs (48 to 49 atoms): 471 to 607 s each on 8 vCPUs (AMD EPYC, Intel Xeon).", "DD-RSH-CAM relaxation, with a search for lower states, in our DFT code, 11 runs (48 to 49 atoms): 231 to 2,916 s each on 8 vCPUs (AMD EPYC, Intel Xeon).", "DD-RSH-CAM band edges of the host in our DFT code, 2 runs (8 atoms): 23 to 30 s each on 16 vCPUs (Intel Xeon).", "DD-RSH-CAM relaxation of the host's own cell in our DFT code (8 atoms): 18 s on 8 vCPUs (AMD EPYC).", "HSE06 single point of a reference in our DFT code (4 atoms): 16 s on 8 vCPUs (AMD EPYC).", "r²SCAN+rVV10 single point, with a search for lower states, in our DFT code, 4 runs (48 to 49 atoms): 34 to 189 s each on 8 vCPUs (AMD EPYC, Intel Xeon).", "r²SCAN+rVV10 single point of a reference in our DFT code (4 atoms): 4 s on 8 vCPUs (AMD EPYC).", "G₀W₀ of the host in our DFT code (8 atoms): 25 s on 16 vCPUs (Intel Xeon).", "G₀W₀ of a doped supercell in our DFT code (49 atoms): 524 s on 16 vCPUs (Intel Xeon)."]}